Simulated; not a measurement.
{"formula": "La3Ni2O7", "space_group": "I4/mmm", "property": "magnetic moments under pressure", "method": {"name": "r²SCAN+U (U = 2.4 eV on Ni), from cells of slightly less and more volume with the shape and atoms relaxed, at 0 K", "program": "dft", "known_error": "In our tests of r²SCAN on three strongly magnetic metals, the net moment's fall with pressure was within 12% of the measured one in two of them, but three times too small in YFe₂, and in 29 crystals whose d ln m/d ln V was 1 or more, another meta-GGA found no magnetic order in half, and typically differed by a factor of two in the rest."}, "notes": ["The remaining notes are on the crystal's structure and ground state.", "A measured crystal that otherwise matches it is reported with a distortion to a lower symmetry, which the calculated one lacks.", "r²SCAN+U can choose the wrong magnetic order, or give one to a crystal that really has none."], "caution": "The crystal's structure or ground state is in some doubt; see the notes after the results.", "values": {"log_moment_slope_with_log_volume": 0.42, "hydrostatic_bulk_modulus_GPa": 173}, "measured": ["Measured on La3Ni2O7 (bilayer Ruddlesden-Popper (2222), Cmcm): bulk modulus 143.6 GPa (single crystal, high-pressure single-crystal XRD)."], "structure": {"cell": {"a": 3.853, "c": 20.271}, "sites": [["La", "2a", 0, 0, 0], ["La", "4e", 0, 0, 0.1789], ["Ni", "4e", 0, 0, 0.4019], ["O", "2b", 0, 0, 0.5], ["O", "4e", 0, 0, 0.296], ["O", "8g", 0, 0.5, 0.0974]], "relaxed_in": "r²SCAN+U (U = 2.4 eV on Ni)", "starting_structure": "a calculated one from the Open Quantum Materials Database"}, "ground_state": {"method": "r²SCAN+U", "program": "dft", "energy_above_hull_meV_per_atom": 14, "magnetic_order": "ferromagnetic", "kind_of_order_is_decided_in_this_method": false}, "notes_on_the_results": {"notes": ["With 2% less and more volume (steps of 0.02 in ln V), and the shape and atoms relaxed, in the same magnetic order, the pressure changes by +3.61 and −3.30 GPa, which is a bulk modulus of 173 GPa. Each 1% of volume changes a by 0.34% and c by 0.32%.", "The integral of the spin density's size, which is 0.27 μB per atom, changes by −0.82% when squeezed and by +0.88% when stretched, so d ln m/d ln V is 0.42. The net moment doesn't change.", "The remaining notes are on the crystal's structure and ground state.", "Another structure of this formula, a measured one (COD 1521521) in space group Cmcm, lies 9 meV per atom below the crystal.", "The magnetic order is undecided, since the lowest states are too close to rank with confidence.", "The crystal comes out as a metal with its U, which suits insulators: a U favours moments, and an order of charges or orbitals that would open a gap can be missed."]}, "run_times": {"this_property": ["r²SCAN+U relaxation in a fixed cell, 7 runs (12 atoms, 675 k-points, spin-polarised): from 24 s to 35 s (both of those: 4 steps) on 16 vCPUs (AMD EPYC), summing to 3.5 min."]}}